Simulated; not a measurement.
{"formula": "KIn2TiBr6", "space_group": "P-1", "property": "band gap", "method": {"name": "HSE06, without phonons or spin–orbit coupling", "program": "dft", "known_error": "In our tests on 44 magnetic insulators of 3d metals, HSE06 missed the measured gap, mostly an edge of absorption, by 0.7 eV on average, and was usually too wide."}, "notes": ["The least direct gap is taken within one spin.", "HSE06 can hold up moments and open a false gap in a compound that is really a metal, as many with one d electron or a mixed valence are.", "HSE06 with spin–orbit coupling isn't set up here for magnets.", "Spin–orbit coupling, which is left out, may change this gap.", "Coordinates of k are in the reciprocal axes of the conventional cell.", "The remaining notes are on the crystal's structure and ground state.", "r²SCAN+U+rVV10 can choose the wrong magnetic order, or give one to a crystal that really has none.", "A U can give moments to a compound with one d electron that really has none, as it does the metal SrVO₃, and VO₂, whose ions really pair.", "With a U, an order of the d orbitals can distort a crystal far more than it really does."], "caution": "The crystal's structure or ground state is in some doubt; see the notes after the results.", "values": {"band_gap_eV": 2.18, "gap_type": "indirect", "valence_top_at": "zone-boundary point k = (0.5, 0.5, 0.5)", "conduction_bottom_at": "Γ", "least_direct_gap_eV": 2.43, "least_direct_gap_at": "zone-boundary point k = (0.5, 0.5, 0.5)", "band_gap_with_spin_orbit_eV": null, "sizes_of_the_largest_moments_within_atomic_spheres_μB": {"Ti": 0.86}}, "structure": {"cell": {"a": 7.326, "b": 7.343, "c": 7.392, "alpha": 68.54, "beta": 68.27, "gamma": 68.97}, "sites": [["K", "1a", 0, 0, 0], ["In", "2i", 0.2616, 0.2809, 0.2569], ["Ti", "1h", 0.5, 0.5, 0.5], ["Br", "2i", 0.1774, 0.6807, 0.3668], ["Br", "2i", 0.3122, 0.6323, 0.8224], ["Br", "2i", 0.3714, 0.181, 0.6804]], "relaxed_in": "r²SCAN+U+rVV10 (U = 1.4 eV on Ti)", "starting_structure": "a calculated one from the Alexandria database"}, "ground_state": {"method": "r²SCAN+U+rVV10", "program": "dft", "energy_above_hull_meV_per_atom": 38, "band_gap_eV": 1.34, "magnetic_order": "ferromagnetic", "kind_of_order_is_decided_in_this_method": false}, "notes_on_the_results": {"notes": ["Both edges belong to the majority spin.", "The remaining notes are on the crystal's structure and ground state.", "The crystal's relaxation moved far from the starting structure.", "The crystal's relaxation began in space group R3 with 10 atoms in the primitive cell, and didn't keep that symmetry.", "The magnetic order is undecided, since the lowest states are too close to rank with confidence. The spins lie 7.3 Å or more apart and hardly couple, so they would be paramagnetic at all but the lowest temperatures.", "The gap depends on the order: in r²SCAN+U+rVV10 and on the same k-points, another state, with opposed spins and no net moment, has a gap that is 0.30 eV wider."]}, "run_times": {"this_property": ["HSE06 single point with band energies (10 atoms, 3×3×3 k-mesh, bands at 8 k-points, spin-polarised): 92 s on 16 vCPUs (Intel Xeon)."]}}